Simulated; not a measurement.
{"formula": "LuCuS2", "space_group": "P3m1", "property": "Bader charges", "method": {"name": "r²SCAN, with Bader's analysis of the density", "program": "our DFT code", "known_error": "In our tests on over 100 crystals, our DFT code's and VASP's mean charges of an element differed by 0.01 e in the median, and by about 0.3 e at most, in perchlorates, where our DFT code's match a calculation with all the electrons."}, "notes": ["A Bader charge is not an oxidation state: in a salt it's usually smaller, and in an alloy it also counts how the atoms share the space.", "Our own script averages the atoms' charges, and gives any maximum of the density on a bond between two like atoms of a non-metal or metalloid to those atoms.", "The remaining notes are on the crystal's structure and ground state.", "r²SCAN puts Cu's and Ag's filled d levels too high, so such a compound's gap is typically 0.6 to 1.1 eV too narrow, and can close."], "values": {"mean_charges_e": {"Lu": 1.95, "Cu": 0.52, "S": -1.23}, "mean_basin_volumes_Å3": {"Lu": 13.4, "Cu": 13.6, "S": 25.2}}, "structure": {"cell": {"a": 3.839, "c": 6.069}, "sites": [["Lu", "1a", 0, 0, 0], ["Cu", "1b", "1/3", "2/3", 0.3935], ["S", "1b", "1/3", "2/3", 0.7696], ["S", "1c", "2/3", "1/3", 0.267]], "relaxed_in": "r²SCAN", "starting_structure": "a calculated one from the Materials Project"}, "ground_state": {"method": "r²SCAN", "program": "our DFT code", "energy_above_hull_meV_per_atom": 0, "magnetic_order": "none"}, "run_times": {"this_property": ["Our DFT code, r²SCAN single point with Bader charges (4 atoms, 576 k-points): 10 s on 4 vCPUs (Intel Xeon)."]}}